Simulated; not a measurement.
{"formula": "Lu2TiO5", "space_group": "Pnma", "property": "electric field gradients and quadrupole couplings", "method": {"name": "r²SCAN", "program": "dft", "known_error": "In our tests on 74 crystals, 83 quadrupole couplings of various elements lay typically 10% from the measured ones, and within 25% four times in five, though small ones can be far off."}, "notes": ["The gradients are for atoms at rest. Vzz is the tensor's principal value of largest size. A coupling is the size of eQVzz/h, for the isotope's tabulated quadrupole moment Q (Stone, IAEA, INDC(NDS)-0833, 2021). A site's number counts its element's sites in the structure's order.", "Spin–orbit coupling is left out, which can move the gradients at and beside Lu. In our tests it moved some heavy elements' by next to nothing, and Bi's in Bi₂Se₃ by over half.", "The remaining notes are on the crystal's structure and ground state.", "In a wide-gap oxide of Ti, V, Nb, Ta, Mo or W, the gap in r²SCAN is typically 0 to 15% below the measured edge of absorption, by our tests."], "caution": "Some of these results are doubtful; see the notes after them.", "structure": {"cell": {"a": 10.167, "b": 3.612, "c": 11.136}, "sites": [["Lu", "4c", 0.1203, 0.25, 0.2249], ["Lu", "4c", 0.1354, 0.25, 0.556], ["Ti", "4c", 0.1692, 0.25, 0.883], ["O", "4c", 0.2246, 0.25, 0.0458], ["O", "4c", 0.2504, 0.25, 0.7295], ["O", "4c", 0.2635, 0.25, 0.3856], ["O", "4c", 0.4947, 0.25, 0.106], ["O", "4c", 0.4991, 0.25, 0.6523]], "relaxed_in": "r²SCAN", "starting_structure": "a calculated one from the Materials Project"}, "values": {"sites": {"Lu1": {"Vzz_1e21_V_per_m2": 11.7, "asymmetry": 0.3, "isotope": "175Lu", "quadrupole_coupling_size_MHz": 985, "highest_NQR_line_MHz": 209}, "Lu2": {"Vzz_1e21_V_per_m2": 11.7, "asymmetry": 0.22, "isotope": "175Lu", "quadrupole_coupling_size_MHz": 983, "highest_NQR_line_MHz": 210}, "Ti": {"Vzz_1e21_V_per_m2": -4.89, "asymmetry": 0.13, "Vzz_axis": "towards a neighbouring O", "isotope": "49Ti", "quadrupole_coupling_size_MHz": 29.2, "highest_NQR_line_MHz": 6.24}, "O1": {"Vzz_1e21_V_per_m2": -2.08, "asymmetry": 0.63, "isotope": "17O", "quadrupole_coupling_size_MHz": 1.29, "highest_NQR_line_MHz": 0.362}, "O2": {"Vzz_1e21_V_per_m2": -1.96, "asymmetry": 0.99, "isotope": "17O", "quadrupole_coupling_size_MHz": 1.22, "highest_NQR_line_MHz": 0.322}, "O3": {"Vzz_1e21_V_per_m2": -3.52, "asymmetry": 0.66, "isotope": "17O", "quadrupole_coupling_size_MHz": 2.18, "highest_NQR_line_MHz": 0.61}, "O4": {"Vzz_1e21_V_per_m2": -1.73, "asymmetry": 0.93, "isotope": "17O", "quadrupole_coupling_size_MHz": 1.07, "highest_NQR_line_MHz": 0.287}, "O5": {"Vzz_1e21_V_per_m2": -1.8, "asymmetry": 0.93, "isotope": "17O", "quadrupole_coupling_size_MHz": 1.11, "highest_NQR_line_MHz": 0.298}}}, "ground_state": {"method": "r²SCAN", "program": "dft", "energy_above_hull_meV_per_atom": 0, "magnetic_order": "none"}, "notes_on_the_results": {"notes": ["Among the atoms of Ti, Vzz lies along 2 different directions.", "Where the asymmetry is near 1, Vzz's sign and axis say little.", "The remaining notes are on the crystal's structure and ground state.", "Learned potentials relaxed some other structures of this formula and put them higher, and DFT didn't calculate them, so one may still be lower."]}, "run_times": {"this_property": ["r²SCAN single point with electric field gradients (32 atoms, 96 k-points): 22 s on 16 vCPUs (AMD EPYC)."]}}